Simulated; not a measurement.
{"formula": "Hf6C3O2N", "space_group": "C2/m", "property": "electric field gradients and quadrupole couplings", "method": {"name": "r²SCAN", "program": "dft", "known_error": "In our tests on 74 crystals, 83 quadrupole couplings of various elements lay typically 10% from the measured ones, and within 25% four times in five, though small ones can be far off."}, "notes": ["The gradients are for atoms at rest. Vzz is the tensor's principal value of largest size. A coupling is the size of eQVzz/h, for the isotope's tabulated quadrupole moment Q (Stone, IAEA, INDC(NDS)-0833, 2021). A site's number counts its element's sites in the structure's order.", "Spin–orbit coupling is left out, which can move the gradients at and beside Hf. In our tests it moved some heavy elements' by next to nothing, and Bi's in Bi₂Se₃ by over half."], "caution": "Some of these results are doubtful; see the notes after them.", "values": {"sites": {"Hf1": {"Vzz_1e21_V_per_m2": -13.9, "asymmetry": 0.45, "isotope": "177Hf", "quadrupole_coupling_size_MHz": 1132, "highest_NQR_line_MHz": 238}, "Hf2": {"Vzz_1e21_V_per_m2": -14.1, "asymmetry": 0.62, "isotope": "177Hf", "quadrupole_coupling_size_MHz": 1151, "highest_NQR_line_MHz": 237}, "C1": {"Vzz_1e21_V_per_m2": 0.94, "asymmetry": 0.13}, "C2": {"Vzz_1e21_V_per_m2": 0.53, "asymmetry": 0.96}, "O": {"Vzz_1e21_V_per_m2": -0.92, "asymmetry": 0.28, "isotope": "17O", "quadrupole_coupling_size_MHz": 0.57, "highest_NQR_line_MHz": 0.169}, "N": {"Vzz_1e21_V_per_m2": -0.84, "asymmetry": 0.25, "Vzz_axis": "at 48° to its shortest bond (to Hf)", "isotope": "14N", "quadrupole_coupling_size_MHz": 0.413, "highest_NQR_line_MHz": 0.336}}}, "structure": {"cell": {"a": 5.62, "b": 9.741, "c": 5.648, "beta": 109.44}, "sites": [["Hf", "4i", 0.2655, 0, 0.7623], ["Hf", "8j", 0.2498, 0.1613, 0.2322], ["C", "2a", 0, 0, 0], ["C", "4g", 0, 0.3324, 0], ["O", "4h", 0, 0.1665, 0.5], ["N", "2d", 0, 0.5, 0.5]], "relaxed_in": "r²SCAN", "starting_structure": "a calculated one from the Alexandria database"}, "ground_state": {"method": "r²SCAN", "program": "dft", "energy_above_hull_meV_per_atom": 70, "magnetic_order": "none"}, "notes_on_the_results": {"notes": ["By Löwdin's projections, N's p orbital along the axis of Vzz holds 1.43 electrons, and the two across it 1.42 each on average. These counts move charge from anions to cations, so they compare only between sites with like neighbours, and to about 0.03 electron. In our tests an imbalance of under 0.2 electron followed the gradient poorly.", "At Hf1, Hf2, C1, C2 and O, a coarser mesh of k-points may change the gradient by up to a quarter, or by 0.04 × 10²¹ V/m² where it is small.", "Where the asymmetry is near 1, Vzz's sign and axis say little."]}, "run_times": {"this_property": ["r²SCAN single point with electric field gradients, 2 runs (12 atoms): 15 s (600 k-points) and 42 s (1,584 k-points) on 16 vCPUs (Intel Xeon).", "r²SCAN single point (12 atoms, 600 k-points): 33 s on 16 vCPUs (Intel Xeon).", "Together these used 24 vCPU-minutes."]}}